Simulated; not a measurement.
{"formula": "PtSn4", "space_group": "Ccce", "property": "lattice thermal conductivity", "of": {"temperature_K": 300}, "method": {"name": "the phonons' Boltzmann equation with three-phonon, four-phonon and isotope scattering but none by electrons, and wave-like tunnelling between branches, on forces from r²SCAN", "program": "The DFT code, phono3py 4.13 and FourPhonon 1.3, with our own scripts for the force constants", "known_error": "In our test on six metals, against the lattice's part in published calculations that have the electrons' scattering, three came within 15% and three were about 2 to 4 times too high, and four carbides and nitrides that we checked for their high values were 4 to 9 times too high."}, "notes": ["The conductivity is a mean over directions, for the perfect lattice as it is at 0 K, whether or not that survives to this temperature.", "The force constants were fitted to the forces in 128 randomly displaced supercells, without the long-range forces of Born charges, which need a gap.", "In r²SCAN the crystal has no gap, or one of under 0.1 eV. Heat that electrons carry, which is most of a good metal's, is left out, and so is their scattering of phonons. In our test, InAs, InSb and black phosphorus, whose calculated gaps are under 0.1 eV, came within 13% of their measured conductivities. Cu, TiC and θ-TaN came within 15% of the lattice's part in published calculations that have that scattering, but W was 4 times as high. Al was about 2 to 3.5 times as high as published even without it.", "The strongest bonds set the cubic forces' share, which says little of a loosely held atom.", "The carriers' medians are weighted by the heat that each mode carries, and that of the free path needn't be the product of the other two. These medians follow whichever modes still carry the heat, so more scattering can raise them.", "Branches are counted from the lowest at each wavevector.", "The phonons' mesh has 810 wavevectors, and a listed mode's share of the heat is that of all its equivalent wavevectors together. The modes nearest Γ also stand for the longer waves that the mesh misses, so their shares, and those of the lowest frequencies, depend on the mesh.", "Tunnelling between branches is in the conductivity, and is left out of the shares of the heat and of the medians. Tunnelling isn't calculated again for any figure in grains, with one isotope or without four-phonon scattering.", "The grains' walls are taken to scatter every phonon.", "The heat capacity and the diffusivity too are the vibrations' alone.", "The supercells' electrons are smeared by 0.2 eV, which weakens any anomaly that comes from the Fermi surface.", "Wavevectors q are in the reciprocal axes of the conventional cell.", "The values leave out spin–orbit coupling.", "The remaining notes are on the crystal's structure and ground state.", "r²SCAN puts grey tin, the reference for Sn, about 0.1 eV per atom too far below white tin, the metal (against the real difference in Mehl et al., arXiv:2010.07168). So a metal's formation energy can be about 0.1 eV too high for each Sn atom, as our fit to measured intermetallics also finds, with a wide scatter. That changes its energy above the hull only where elemental Sn is a competing phase."], "caution": "Some of these results are doubtful; see the notes after them.", "structure": {"origin_choice": 2, "cell": {"a": 6.465, "b": 11.516, "c": 6.433}, "sites": [["Pt", "4a", 0, 0.25, 0.25], ["Sn", "16i", 0.1679, 0.1241, 0.5848]], "relaxed_in": "r²SCAN", "starting_structure": "a measured one from the Crystallography Open Database"}, "values": {"conductivity_W_per_m_K": 2.7, "conductivity_by_axis_W_per_m_K": {"a": 3.4, "b": 1.8, "c": 2.9}, "isotopically_pure_conductivity_W_per_m_K": 2.7, "conductivity_in_100_nm_grains_W_per_m_K": 1.7, "lattice_thermal_diffusivity_mm2_per_s": 1.6, "isochoric_heat_capacity_MJ_per_m3_K": 1.69, "heat_carriers": {"median_free_path_nm": 45, "median_speed_km_per_s": 1.6, "median_lifetime_ps": 23, "percent_of_heat_capacity_that_carries_half_the_heat": 0.82}, "frequency_below_which_heat_is_carried_cm-1": {"50%": 30, "90%": 96}, "percent_of_heat_by_frequency_cm-1": {"0 to 20": 24, "20 to 40": 41, "40 to 60": 17, "60 to 80": 4, "80 to 100": 4, "100 to 120": 5, "over 120": 3}, "percent_of_heat_by_branch": {"1": 30, "2": 25, "3": 25, "4": 1, "5": 2, "6": 1, "7 to 30": 16}, "modes_that_carry_the_most_heat": [{"branch": 3, "at": "q = (1/9, 0, 0)", "equivalent_wavevectors": 2, "frequency_cm-1": 21, "speed_km_per_s": 3.7, "lifetime_ps": 120, "percent_of_heat": 4.8}, {"branch": 3, "at": "q = (0, 0, 1/9)", "equivalent_wavevectors": 2, "frequency_cm-1": 21, "speed_km_per_s": 3.5, "lifetime_ps": 78, "percent_of_heat": 3.0}, {"branch": 2, "at": "q = (1/9, 0, 1/9)", "equivalent_wavevectors": 4, "frequency_cm-1": 17, "speed_km_per_s": 2.1, "lifetime_ps": 120, "percent_of_heat": 2.8}, {"branch": 2, "at": "q = (1/9, 1/5, 1/9)", "equivalent_wavevectors": 8, "frequency_cm-1": 19, "speed_km_per_s": 1.9, "lifetime_ps": 77, "percent_of_heat": 2.6}, {"branch": 3, "at": "q = (1/9, 1/5, 1/9)", "equivalent_wavevectors": 8, "frequency_cm-1": 34, "speed_km_per_s": 3.2, "lifetime_ps": 22, "percent_of_heat": 2.1}, {"branch": 3, "at": "q = (0, 1/5, 1/9)", "equivalent_wavevectors": 4, "frequency_cm-1": 27, "speed_km_per_s": 3.1, "lifetime_ps": 41, "percent_of_heat": 2.1}, {"branch": 3, "at": "q = (1/9, 1/5, 0)", "equivalent_wavevectors": 4, "frequency_cm-1": 28, "speed_km_per_s": 3.2, "lifetime_ps": 38, "percent_of_heat": 2.0}, {"branch": 1, "at": "q = (0, 1/5, 0)", "equivalent_wavevectors": 2, "frequency_cm-1": 9, "speed_km_per_s": 1.5, "lifetime_ps": 270, "percent_of_heat": 1.9}], "heat_capacity_weighted_anharmonic_linewidth_percent_of_frequency": 1.8, "cubic_forces_at_classical_thermal_displacements_percent_of_harmonic": 23, "four_phonon_percent_of_heat_carrying_phonons_scattering": 7, "tunnelling_percent_of_conductivity": 5}, "ground_state": {"method": "r²SCAN", "program": "dft", "energy_above_hull_meV_per_atom": 43, "magnetic_order": "none"}, "notes_on_the_results": {"notes": ["Its phonons live so long that scattering by electrons, which is left out, may well dominate. So the conductivity may be several times too high, and fall too fast with temperature.", "The conductivity would be 8% higher without four-phonon scattering, and unchanged in the relaxation-time approximation.", "Our own correction for the longest sound waves, which phono3py's mesh samples poorly, gives 14% of the conductivity.", "A separate calculation of its harmonic spectrum, by frozen waves, found no imaginary mode at its own wavevectors."]}, "run_times": {"this_property": ["Drawing of randomly displaced supercells: 1 s on 4 vCPUs (AMD EPYC).", "r²SCAN single point, 132 runs: from 14 s (30 atoms, 24 k-points) to 2.3 min (50 atoms, 36 k-points) on 16 vCPUs, summing to 1.9 h.", "phono3py and FourPhonon, phonon Boltzmann transport with three-phonon scattering and randomly sampled four-phonon processes, after a fit of force constants to given forces (10 atoms, 810 three-phonon q-points): 2.9 min on 16 vCPUs (AMD EPYC).", "Together these used 32 vCPU-hours."]}}